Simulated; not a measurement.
{"formula": "LaAg(CO3)2", "space_group": "C2/c", "property": "Bader charges", "method": {"name": "r²SCAN, with Bader's analysis of the density", "program": "our DFT code", "known_error": "In our tests on over 100 crystals, our DFT code's and VASP's mean charges of an element differed by 0.01 e in the median, and by about 0.3 e at most, in perchlorates, where our DFT code's match a calculation with all the electrons."}, "notes": ["Sites are numbered by element in the order of the structure's list, and are given only where an element's atoms differ by 0.05 e or more.", "A Bader charge is not an oxidation state: in a salt it's usually smaller, and in an alloy it also counts how the atoms share the space.", "Our own script averages the atoms' charges, and gives any maximum of the density on a bond between two like atoms of a non-metal or metalloid to those atoms.", "The remaining notes are on the crystal's structure and ground state.", "r²SCAN puts Cu's and Ag's filled d levels too high, so such a compound's gap is typically 0.8 to 1.5 eV too narrow, and can close."], "structure": {"cell": {"a": 10.209, "b": 8.422, "c": 7.611, "beta": 122.92}, "sites": [["Ag", "4e", 0, 0.0685, 0.25], ["La", "4e", 0, 0.5995, 0.25], ["C", "8f", 0.2433, 0.3719, 0.2931], ["O", "8f", 0.1013, 0.3781, 0.1309], ["O", "8f", 0.151, 0.1992, 0.7146], ["O", "8f", 0.2312, 0.0546, 0.5424]], "relaxed_in": "r²SCAN", "starting_structure": "a calculated one from the Alexandria database"}, "values": {"mean_charges_e": {"Ag": 0.71, "La": 2.32, "C": 2.37, "O": -1.29}, "charges_of_unlike_sites_e": {"O1": -1.31, "O2": -1.33, "O3": -1.25}, "mean_basin_volumes_Å3": {"Ag": 22.5, "La": 18.4, "C": 3.1, "O": 15.0}}, "ground_state": {"method": "r²SCAN", "program": "our DFT code", "energy_above_hull_meV_per_atom": 34, "magnetic_order": "none"}, "run_times": {"this_property": ["Our DFT code, r²SCAN single point with Bader charges (20 atoms, 144 k-points): 11 s on 16 vCPUs (AMD EPYC)."]}}